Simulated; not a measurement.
{"formula": "BiSCl", "space_group": "Pnma", "property": "refractive index and optical absorption", "method": {"name": "r²SCAN with spin–orbit coupling, by independent particles, with the shift that would give HSE06's gap without the coupling, and without excitons, local fields or phonons", "program": "dft", "known_error": "In our tests it missed 15 measured gaps of compounds of Tl, Pb or Bi by 0.4 eV on average, mostly too low, and eight refractive indices were 4% too high."}, "notes": ["Each transition is smeared by 0.1 eV, which limits how well an onset is placed.", "The remaining notes are on the crystal's structure and ground state.", "A crystal with this formula and space group has been made, but this one began from another, predicted structure, and needn't have the same arrangement of atoms.", "Without spin–orbit coupling, the gap in r²SCAN+rVV10 of a compound of Pb, Bi or Po can be far wider than the real one, as it is in PbTe and Bi₂Te₃.", "With spin–orbit coupling a gap in r²SCAN+rVV10 is usually too narrow, so it needn't be nearer the real one than the gap without."], "caution": "Some of these results are doubtful; see the notes after them.", "structure": {"cell": {"a": 10.627, "b": 4.066, "c": 7.447}, "sites": [["Bi", "4c", 0.1464, 0.25, 0.1012], ["S", "4c", 0.3962, 0.25, 0.3662], ["Cl", "4c", 0.3823, 0.25, 0.8767]], "relaxed_in": "r²SCAN+rVV10", "starting_structure": "a calculated one from the Open Quantum Materials Database"}, "values": {"refractive_index_at_long_wavelengths": 2.75, "electronic_permittivity": 7.58, "refractive_index_at_589_nm": 3.19, "refractive_index_at_589_nm_by_polarisation": {"along a": 3.28, "along b": 3.21, "along c": 3.06}, "birefringence_at_long_wavelengths": 0.122, "birefringence_at_589_nm": 0.22, "abbe_number": null, "onset_of_direct_absorption_at_1_per_μm_eV": 2.14, "onset_above_band_gap_eV": 0.27, "onset_of_direct_absorption_at_10_per_μm_eV": 2.65, "direct_absorption_at_589_nm_per_μm": 0.61, "efficiency_of_an_ideal_solar_cell_0.5_μm_thick_by_direct_absorption_percent": 18.0}, "ground_state": {"method": "r²SCAN+rVV10", "program": "dft", "energy_above_hull_meV_per_atom": 8, "magnetic_order": "none"}, "notes_on_the_results": {"notes": ["Every transition is moved up by 0.39 eV, which without the coupling would make the least direct gap 2.62 eV, as in HSE06. The coupling narrows r²SCAN's least direct gap by 0.73 eV, to 1.49 eV, which the shift makes 1.88 eV. It narrows r²SCAN's band gap by 0.70 eV, and the same change turns the 2.58 eV in HSE06 into 1.87 eV.", "The absorption at 589 nm is rough: near that height above the edge, a sum on this k-mesh without the coupling is up to 70% off the converged absorption. The absorption that is given below without the coupling is the converged one.", "Some polarisation reaches 1 per μm at 2.11 eV, and at 2.21 eV all of them do, a spread of 0.11 eV. By axis, it is first reached at 2.11 eV along a, 2.21 eV along b and 2.15 eV along c.", "Up to 9 eV, the mean ε₂, smoothed by 0.1 eV, has peaks of 11 at 3.9 eV and 9.2 at 5.8 eV.", "Light of 589 nm lies above the direct gap, so the index there is the real part of a complex one, which we haven't tested and which can change fast with the wavelength. The mean index rises by 0.3336 from 656 to 486 nm, for an Abbe number of 6.6, which doesn't count, since the crystal absorbs at or near those wavelengths.", "Sunlight (AM1.5G) offers 17.6 mA/cm² above the band gap of 1.87 eV, of which a film 500 nm thick on a mirror, with no reflection at its front, absorbs 12.5. With only the radiative loss of a perfect absorber with that gap, a film's efficiency would be 18.0%.", "Without the coupling, by the same functional and shift, absorption would reach 1 per μm at 2.78 eV, which is 0.20 eV above its band gap of 2.58 eV; the spread between polarisations would be 0.22 eV; the index at 589 nm would be 2.87; a film's efficiency would be 7.5%.", "The remaining notes are on the crystal's structure and ground state.", "The crystal's relaxation moved far from the starting structure.", "The crystal lies 8 meV per atom above another structure of this formula, a measured one (COD 8103601) in space group Pnma too but with its atoms arranged differently."]}, "run_times": {"this_property": ["r²SCAN single point, 2 runs (12 atoms): 7 s (36 k-points) and 24 s (120 k-points) on 4 vCPUs (Intel Xeon).", "r²SCAN single point with band energies (12 atoms, 36 k-points, bands at 67 k-points): 8 s on 16 vCPUs (Intel Xeon).", "r²SCAN single point with band energies, 2 runs (12 atoms, 36 k-points): 15 s (bands at 10 k-points) and 19 s (bands at 28 k-points) on 4 vCPUs (Intel Xeon).", "HSE06 single point with band energies (12 atoms, 32 k-points, bands at 3 k-points): 9 s on 16 vCPUs (AMD EPYC).", "r²SCAN+SOC single point with band energies (12 atoms, 36 k-points, with a search for the band edges over many further k-points): 16 s on 16 vCPUs (Intel Xeon).", "r²SCAN+SOC single point with independent-particle optics (12 atoms, 72 k-points, 1,944-point k-mesh for the optics, 228 bands): 13 min on 16 vCPUs (Intel Xeon).", "r²SCAN single point with independent-particle optics (12 atoms, 72 k-points, 1,944-point k-mesh for the optics, 114 bands): 28 s on 16 vCPUs (AMD EPYC).", "r²SCAN single point with independent-particle optics (12 atoms, 60 k-points, 30-point k-mesh for the optics, 114 bands, k·p interpolation between the k-points): 70 s on 4 vCPUs (Intel Xeon).", "Together these used 3.8 vCPU-hours."]}}